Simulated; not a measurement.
{"formula": "ReO2", "space_group": "Pbcn", "property": "orbital make-up of the electronic states", "method": {"name": "r²SCAN, with Löwdin's projections of the states", "program": "our DFT code", "known_error": "In our tests on 61 crystals, our DFT code and VASP agreed within 0.05 eV on a centre and 1 point on a share nine times in ten, but another choice of orbitals often changes a share by 10 to 60% of itself, and typically moves a centre by 0.1 eV, or by 0.3 for an early metal's d and 0.7 for a metal's p."}, "notes": ["Our DFT code projects the states on free atoms' orbitals, made orthogonal by Löwdin's method, and our own script averages over energy, so counts and shares are approximate.", "A shell's centre is the mean energy of the middle 80% of its filled states, over all its element's atoms, and its marks are the means around their 10% and 90% points. Its count includes its share of the bonds, so a formally empty shell has one too.", "What a shell has below the lowest energy that is counted, as in the 2s bands of N, O and F, is left out, so its count can be short.", "Energies are from the valence-band top, and states are counted down to −12 eV. A shell may have gaps between its marks, so its centre is a mean and needn't be a level. Weight in a distant band can pull a mark far out, and the centre too.", "The shares of the highest filled and the lowest empty state are means over any states that are degenerate with them. Those within 0.3 eV can differ, since a flatter band nearby can outweigh that state.", "The rest of the states lies in shells that aren't named, such as most elements' outer s, or in no orbital, as between the atoms. Most metals' empty p shells aren't projected on, so their neighbours' counts and shares take in part of that weight.", "These states are calculated without spin–orbit coupling, which would split Re 5d.", "The remaining notes are on the crystal's structure and ground state.", "The magnetic orders were compared without spin–orbit coupling, which is strong on Re, and can change which is lowest.", "r²SCAN can choose the wrong magnetic order, or give one to a crystal that really has none."], "caution": "The crystal's structure or ground state is in some doubt; see the notes after the results.", "structure": {"cell": {"a": 4.831, "b": 5.659, "c": 4.564}, "sites": [["Re", "4c", 0, 0.1069, 0.25], ["O", "8d", 0.2584, 0.1396, 0.5907]], "relaxed_in": "r²SCAN", "starting_structure": "a measured one from the Crystallography Open Database"}, "values": {"filled_shells": {"Re 5d": {"electrons_per_atom": 4.7, "centre_eV": -4.58, "lower_mark_eV": -8.8, "upper_mark_eV": -0.8}, "O 2p": {"electrons_per_atom": 4.9, "centre_eV": -5.89, "lower_mark_eV": -8.8, "upper_mark_eV": -2.9}}, "shares_within_0.3_eV_of_the_valence_band_top_percent": {"Re 5d": 66, "O 2p": 31, "the rest": 2}, "shares_within_0.3_eV_of_the_conduction_band_bottom_percent": {"Re 5d": 75, "O 2p": 23, "the rest": 2}, "shares_of_the_highest_filled_state_percent": {"Re 5d": 65, "O 2p": 32, "the rest": 2}, "shares_of_the_lowest_empty_state_percent": {"Re 5d": 78, "O 2p": 21, "the rest": 1}}, "ground_state": {"method": "r²SCAN", "program": "our DFT code", "energy_above_hull_meV_per_atom": 0, "magnetic_order": "antiferromagnetic"}, "notes_on_the_results": {"notes": ["The remaining notes are on the crystal's structure and ground state.", "Without a U, the gap in r²SCAN of a compound with moments on an open d shell can be several times too narrow."]}, "run_times": {"this_property": ["Our DFT code, r²SCAN single point with density of states (12 atoms, 210 k-points, 1,440-point k-mesh for the density of states, spin-polarised): 78 s on 16 vCPUs (AMD EPYC)."]}}